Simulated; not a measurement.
{"formula": "La4PtTe2S", "space_group": "P2/m", "property": "relaxed structure and formation energy", "method": {"name": "r²SCAN+rVV10", "program": "dft"}, "notes": ["A learned potential took the relaxation's first steps, and DFT finished it. No distortion of lower symmetry was looked for, except any that an order of spins or orbitals brings, so the crystal may be unstable against one.", "The values with spin–orbit coupling rest on a further run, with no atom moved. All the others leave it out.", "The hull is built from a list of measured and predicted phases of these elements, in the same method. Most of those were relaxed by a learned potential and then loosely by DFT, which in a few left the potential's cell as it was.", "In our tests the cohesive energies of 22 transition metals missed by 0.4 eV per atom on average, and a compound carries its elements' errors in proportion.", "The states at the Fermi level are averaged over about 0.1 eV.", "A label such as La1 counts that element's sites, in the structure's order.", "The formation energy is relative to double hcp La, fcc Pt, trigonal Te and orthorhombic S₈.", "Our list of phases has no other structure of this formula, so none was compared."], "structure": {"cell": {"a": 7.65, "b": 4.271, "c": 7.863, "beta": 109.51}, "sites": [["La", "2m", 0.266, 0, 0.775], ["La", "2n", 0.2277, 0.5, 0.213], ["Pt", "1a", 0, 0, 0], ["Te", "1f", 0, 0.5, 0.5], ["Te", "1g", 0.5, 0, 0.5], ["S", "1e", 0.5, 0.5, 0]], "relaxed_in": "r²SCAN+rVV10", "before_relaxation": {"source": "a calculated one from the Alexandria database", "space_group": "P2/m", "cell": {"a": 7.661, "b": 4.298, "c": 7.869, "beta": 109.41}, "sites": [["La", "2m", 0.2666, 0, 0.7762], ["La", "2n", 0.2307, 0.5, 0.215], ["Pt", "1a", 0, 0, 0], ["Te", "1f", 0, 0.5, 0.5], ["Te", "1g", 0.5, 0, 0.5], ["S", "1e", 0.5, 0.5, 0]]}}, "values": {"formation_energy_eV_per_atom": -1.819, "energy_above_hull_meV_per_atom": 29, "cohesive_energy_eV_per_atom": 5.71, "band_gap_eV": 0.0, "states_at_fermi_level_per_eV_per_atom": 0.58, "unenhanced_sommerfeld_coefficient_mJ_per_K2_per_mol_of_atoms": 1.37, "density_g_per_cm3": 7.12, "volume_Å3_per_atom": 30.27, "magnetic_order": "none", "formation_energy_with_spin_orbit_eV_per_atom": -1.811, "band_gap_with_spin_orbit_eV": 0.0, "states_at_fermi_level_with_spin_orbit_per_eV_per_atom": 0.6, "dimensions_of_bonding": 3, "is_polar": false, "nearest_neighbours_Å": {"La–Pt": 2.91, "La–S": 2.96, "La–Te": 3.23}, "neighbours": {"La1": "2 S at 2.96 Å, 1 Pt at 3.11 Å and 3 Te (2 at 3.23 and 1 at 3.24 Å)", "La2": "2 Pt at 2.91 Å, 1 S at 3.08 Å and 3 Te (1 at 3.28 and 2 at 3.29 Å)", "Pt": "6 La (4 at 2.91 and 2 at 3.11 Å) [octahedron, angles 85 to 95°]", "Te1": "6 La (4 at 3.23 and 2 at 3.28 Å)", "Te2": "6 La (2 at 3.24 and 4 at 3.29 Å)", "S": "6 La (4 at 2.96 and 2 at 3.08 Å)"}, "shortest_distances_of_other_pairs_Å": {"La–La": 3.94}, "lowest_mixture_of_other_formulas": [{"formula": "La6PtTe5", "space_group": "C2/m", "share_of_atoms": 0.6, "formation_energy_eV_per_atom": -1.743, "structure_is_from": "Alexandria"}, {"formula": "LaS", "space_group": "Fm-3m", "share_of_atoms": 0.25, "formation_energy_eV_per_atom": -2.466, "structure_is_from": "the Materials Project"}, {"formula": "LaPt", "space_group": "Cmcm", "share_of_atoms": 0.15, "formation_energy_eV_per_atom": -1.237, "structure_is_from": "the Materials Project"}], "energy_above_that_mixture_meV_per_atom": 29}, "notes_on_the_results": {"notes": ["Through its 3 Te and 2 S, La1 shares edges with 8 La, and corners with 9 La (La–S/Te–La 84 to 180°). Through its 3 Te and 1 S, La2 shares edges with 5 La, and corners with 10 La (La–S/Te–La 81 to 180°). That count leaves out Pt.", "No lower state came from starting with parallel or opposed spins."], "on_the_method": {"known_error": "On compounds with a large volume per atom in our tests, it missed measured formation enthalpies by 0.06 eV per atom and volumes by 1.7% on average. Its competing phases and elements may have used any of our builds. Put on one zero, their energies agreed within 0.13 meV per atom in nine of ten, but about one magnetic run in fifty ended in another state."}}, "run_times": {"relaxation_and_ground_state": ["The learned potential PET-MAD, first guess at the structure, which DFT may not use (8 atoms): 14 s on 4 vCPUs (AMD EPYC).", "r²SCAN+rVV10 single point, 3 runs (8 atoms): from 16 s (140 k-points, light settings) to 22 s (36 k-points, spin-polarised) on 4 vCPUs (AMD EPYC), summing to 54 s.", "r²SCAN+rVV10 single point, 9 runs: from 7 s (8 atoms, 140 k-points, spin-polarised, light settings) to 22 s (16 atoms, 70 k-points, spin-polarised, light settings) on 16 vCPUs (AMD EPYC), summing to 2.1 min.", "r²SCAN+rVV10 relaxation (8 atoms, 144 k-points, 6 steps): 17 s on 16 vCPUs (AMD EPYC).", "r²SCAN+rVV10 single point with band energies (8 atoms, 180 k-points, bands at 281 k-points): 26 s on 16 vCPUs (AMD EPYC).", "r²SCAN+rVV10 single point with density of states (8 atoms, 80 k-points, 640-point k-mesh for the density of states): 13 s on 16 vCPUs (AMD EPYC).", "r²SCAN+rVV10+SOC single point with density of states (8 atoms, 80 k-points, 640-point k-mesh for the density of states): 35 s on 16 vCPUs (AMD EPYC).", "Together these used 62 vCPU-minutes."]}}